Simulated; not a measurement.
{"formula": "Ti2SnO6", "space_group": "P-31m", "property": "point defect", "of": {"defect": "interstitial Ti"}, "method": {"name": "r²SCAN supercell at one k-point, searched from several starting structures in PBEsol, relaxed in VASP, given its energies by single points in our DFT code, corrected for its size, and set against HSE06's band edges", "program": "VASP 6.6.1 for the supercells' structures, with our DFT code for their energies, our DFT code for the band edges and the permittivity, and pydefect 0.10.1 for the correction", "known_error": "This sort of defect wasn't checked systematically, but donors' levels deeper than 0.1 eV were 0.4 eV from measured ones on average, and anion vacancies' 0.6 eV; formation energies were 0.5 eV off for Schottky and Frenkel pairs, nearly all in halides, and a like calculation of neutral oxygen vacancies was 0.8 eV off. All those tests but the oxygen vacancies' had VASP's energies for the supercells, and not our DFT code's. The cells weren't relaxed again in our DFT code, which would usually change the energies only slightly. A capture's relaxation and emission peak are more sensitive to that."}, "notes": ["Charges from +4 to +2 were calculated, in a supercell of 72 atoms whose images lie 10.0 Å apart. There, at one mean-value k-point, away from Γ, VASP relaxed nine defect structures with PBEsol, and then, with r²SCAN, the best at each charge that the defect held. A relaxation stops, often at its first step in the second functional, once it is predicted to gain under 4 meV more in the first or 8 meV in the second, and that gain is counted. One that runs out of steps may have up to 50 meV left. The size correction (after Kumagai and Oba) uses a static permittivity of 18 to 58 by axis.", "Where Ti has a partly filled d or f shell, its levels are less sure, since r²SCAN misplaces such a shell.", "Each charge's spin was chosen at a k-point that splits degenerate levels, and in PBEsol unless another came close there, so a higher one may be the true one. Only its likeliest places were calculated, so a lower one may have been missed. Only the nearest neighbours are listed, so longer bonds may be left out. In such a compound of Ti, HSE06's gap may be too wide as well as too narrow, and the levels' depths err with it. The edges' error also passes into the formation energies of charged states, and of those with a shallow or localised carrier.", "The remaining notes are on the crystal's structure and ground state.", "The gap in r²SCAN is typically 20 to 30% too narrow, by our tests."], "caution": "Some of these results are doubtful; see the notes after them.", "values": {"host_band_gap_eV": 3.47, "stable_charges": [4, 3, 2], "further_charges_may_be_stable": true, "transition_levels": [{"charges": "+4/+3", "above_valence_band_eV": 3.32, "below_conduction_band_eV": 0.15, "kind": "electron localised at the defect"}, {"charges": "+3/+2", "above_valence_band_eV": null, "below_conduction_band_eV": null}], "formation_energy_with_fermi_level_at_valence_band_top_eV": {"+4": -11.36, "+3": -8.04, "+2": null}, "formation_energy_with_fermi_level_in_mid_gap_eV": -4.41, "growth_for_these_energies": {"favours_the_defect": "most", "chemical_potentials_from_elements_at_0_K_eV": {"Ti": -4.37}, "in_equilibrium_with": ["the phases into which the crystal would decompose, in its place", "elemental Sn", "solid SnO₂ from the Materials Project", "solid TiO₂ from the Materials Project"]}, "opposite_growth": {"chemical_potentials_from_elements_at_0_K_eV": {"Ti": -7.78}, "in_equilibrium_with": ["the phases into which the crystal would decompose, in its place", "O₂ gas at 1000 K and 1 bar", "solid TiO₂ from the Materials Project"], "adds_to_formation_energy_eV": 3.41}, "unpaired_electrons": {"+4": 0, "+3": 1}, "capture_of_a_carrier": {"charge_before": 3, "captures": "hole", "zero_phonon_line_eV": 3.32, "relaxation_energy_eV": 0.89, "mean_phonon_energy_meV": 74, "huang_rhys_factor": 12.0, "classical_barrier_to_nonradiative_capture_eV": 1.66, "emission_peak_if_radiative_eV": 2.43, "emission_width_at_300_K_eV": 0.64}}, "structure": {"cell": {"a": 5.012, "c": 4.449}, "sites": [["Ti", "2c", "1/3", "2/3", 0], ["Sn", "1b", 0, 0, 0.5], ["O", "6k", 0.3435, 0, 0.2356]], "relaxed_in": "r²SCAN", "starting_structure": "a calculated one from the Alexandria database"}, "ground_state": {"method": "r²SCAN", "program": "our DFT code", "energy_above_hull_meV_per_atom": 45, "magnetic_order": "none"}, "notes_on_the_results": {"notes": ["Aligned by the mean electrostatic potential, HSE06's valence-band top lies 0.69 eV below r²SCAN's, and its conduction-band bottom 0.39 eV above r²SCAN's, whose gap is 2.39 eV with the supercell's settings. These values leave out spin–orbit coupling, which hardly changes the ground state's gap. Unless it is said below, a deep level stays put while those edges move, so its depth changes by that edge's shift.", "The formation energies and levels are from single points in our DFT code with r²SCAN, at the same k-point, on the structures that VASP relaxed: the perfect cell's and the defect's at charges of +4, +3 and +2, and also as the trapped electron distorts it. The elements' energies are our DFT code's too, as the chemical potentials are. The structures, the spins, the orbitals that decide which states count, the band masses and the relaxation that follows a capture are VASP's. So are r²SCAN's own gap and band edges above, and the energy by which the perfect crystal traps a carrier, which therefore compares only roughly with the energies here.", "At the level (+4/+3) the electron is localised on a single Ti (one with 6 O neighbours). Its energy is taken from the orbital that it fills, in the distorted cell with that orbital empty, since r²SCAN would spread it out, and moves with the conduction-band bottom from r²SCAN to HSE06. The level (+3/+2) isn't given: a further electron may well be held like the one before it, but this method can't show how deeply. It isn't known whether the defect can turn negative.", "At a charge of +4, it has 6 O at 1.84 to 2.14 Å, and one Ti atom has moved 1.9 Å away from it. At a charge of +3 the defect has the localised electron. 56% of its orbital is on one Ti, with 17% on another Ti nearby. The first Ti's 6 bonds to O, of 1.90 to 2.04 Å, change by between −0.01 and +0.11 Å.", "At a charge of +2 it or the atoms near it can rearrange, but the best such structure that was found misses being stable by 0.61 eV where it comes nearest: it has 6 O at 1.99 Å.", "These energies put the crystal 45 meV per atom above its competing phases of other formulas, so it is taken as level with them, which narrows the chemical potentials' range or fixes them. From its element at 0 K, whatever else that would form, it costs 4.37 eV less.", "At a charge of +3 the defect can capture a hole from the valence-band top, which frees 3.32 eV. The atoms then move, by 1.3 amu^½ Å in mass-weighted distance, and give 0.89 eV to phonons, so the emission peaks at 2.43 eV. Of that relaxation, 0.50 eV is the correction for the cell's size, mostly for the ions' polarisation beyond it. The motion and its forces are only those within the cell. By the forces that set off that motion, the phonons' mean energy is 74 meV, and so the Huang–Rhys factor is 12. That makes the band 0.61 eV wide at half its height in the cold, and 0.64 eV at 300 K. The two states' parabolas cross 1.7 eV up, which is the classical barrier to capture without light. Any error in HSE06's gap passes into these energies. Stiff modes rule the phonons' mean energy, so the Huang–Rhys factor is a lower bound. This isn't the light of a transition within Ti's own d or f shells, which wasn't calculated. The hole is taken from its band's edge, though by this method it first traps itself in this crystal, by 0.49 eV, which would lower the zero-phonon line by as much. In our tests in GaN, this method's emission peaks were 0.15 to 0.9 eV too low.", "These further numbers aren't settled. By r²SCAN's own states, at +4, +3 and +2, without the trapped one, the metastable (+3/+2) lies 0.08 eV below the conduction-band bottom.", "Whether a charge more negative than +2 is stable isn't known, since that turns on an energy that this method can't give.", "These numbers aren't settled, and are only for information. With the Fermi level at the valence-band top, the formation energy came out at −4.63 eV or less at a charge of +2, −1.19 eV or less at +1 and 2.28 eV or less at 0. A bound isn't a run's energy, but that of the next charge with a weakly bound carrier added.", "O₂ is taken as no richer than at 1000 K and 1 bar, and all else is at 0 K. With the Fermi level less than 2.84 eV above the valence-band top its energy is below zero, so it would form until it had pushed the Fermi level back."]}, "run_times": {"this_property": ["Our DFT code, r²SCAN single point, 6 runs: from 5 s (9 atoms, 5×5×5 k-mesh) to 90 s (73 atoms, 1 k-point, spin-polarised, charged cell) on 4 vCPUs (Intel Xeon), summing to 4.0 min.", "Our DFT code, HSE06 single point with band energies (9 atoms, 5×5×5 k-mesh, bands at 5 k-points): 22 s on 16 vCPUs (AMD EPYC).", "Our DFT code, r²SCAN single point with band energies, 2 runs (9 atoms, 252 k-points): 5 s (bands at 4 k-points) and 16 s (bands at 18 k-points) on 4 vCPUs (Intel Xeon).", "Our DFT code, r²SCAN DFPT Γ-point phonons, permittivity and Born charges with their ground state (9 atoms, 150 k-points, further k-points of its own for the field's response): 42 s on 4 vCPUs (Intel Xeon 6975P-C).", "pydefect, finite-size charge corrections, 21 runs: 2 to 6 s each on 4 vCPUs, summing to 57 s.", "Its runs, timed or not, include those on the perfect crystal, and any on an element, but not those behind its hull of competing phases."]}}